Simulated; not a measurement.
{"formula": "BaLaIO6", "space_group": "P312", "property": "spin–orbit splittings at the band edges", "method": {"name": "r²SCAN with spin–orbit coupling", "program": "dft", "known_error": "In our tests on 11 semiconductors with no atom heavier than tellurium, r²SCAN's split-off energies were typically 5% under the measured ones (in Carrier and Wei, arXiv:cond-mat/0403409), while its gaps are usually too narrow, and its spin splittings have had only one test against measurement (Sakano et al., arXiv:1205.3005)."}, "notes": ["The bands, and so the gap, were made self-consistent with spin–orbit coupling, with no atom moved.", "The remaining notes are on the crystal's structure and ground state.", "The gap in r²SCAN is typically 20 to 30% too narrow, by our tests."], "values": {"r²SCAN_gap_without_the_coupling_eV": 2.8, "r²SCAN_gap_with_the_coupling_eV": 2.8, "valence_top_at": "Γ", "conduction_bottom_at": "Γ", "valence_spin_splitting_meV": 0, "valence_spin_splitting_coefficient_α_eV_Å": "under 0.05", "conduction_spin_splitting_meV": 0, "conduction_spin_splitting_coefficient_α_eV_Å": "under 0.05"}, "structure": {"cell": {"a": 5.872, "c": 5.379}, "sites": [["Ba", "1a", 0, 0, 0], ["La", "1d", "1/3", "2/3", 0.5], ["I", "1f", "2/3", "1/3", 0.5], ["O", "6l", 0.4054, 0.0649, 0.6996]], "relaxed_in": "r²SCAN", "starting_structure": "a calculated one from the Alexandria database"}, "ground_state": {"method": "r²SCAN", "program": "dft", "energy_above_hull_meV_per_atom": 93, "magnetic_order": "none"}, "notes_on_the_results": {"notes": ["Without the coupling, the valence edge at Γ has three levels within 264 meV. With it, the second pair of levels there lies 240 meV lower than the first, and the third 301 meV lower. The closest fit to one threefold level has a split-off energy of 84 meV. That doesn't count as a value, since unrelated levels can fit an energy so far under their spread by chance.", "Without the coupling, the conduction edge isn't a threefold level that lies clear of the other bands, so it gets no split-off energy.", "Spins at the valence edge: the band's two branches lie within 1 meV of each other. Near Γ they have no splitting that is linear in k, or one with a coefficient under 0.05 eV Å. The fit gives about 0.049, which is too small to be resolved here.", "Spins at the conduction edge: the band's two branches lie within 1 meV of each other. Near Γ they have no splitting that is linear in k, or one with a coefficient under 0.05 eV Å."]}, "run_times": {"this_property": ["r²SCAN+SOC single point with band energies (9 atoms, 80 k-points, with a search for the band edges over many further k-points): 22 s on 16 vCPUs (Intel Xeon)."]}}